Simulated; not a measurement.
{"formula": "MgSi", "space_group": "Cmcm", "property": "Bader charges", "method": {"name": "r²SCAN, with Bader's analysis of the density", "program": "our DFT code", "known_error": "In our tests on over 100 crystals, our DFT code's and VASP's mean charges of an element differed by 0.01 e in the median, and by about 0.3 e at most, in perchlorates, where our DFT code's match a calculation with all the electrons."}, "notes": ["A Bader charge is not an oxidation state: in a salt it's usually smaller, and in an alloy it also counts how the atoms share the space.", "Our own script averages the atoms' charges, and gives any maximum of the density on a bond between two like atoms of a non-metal or metalloid to those atoms.", "Electrons between the atoms, as in an electride, count as an atom's unless the density has a maximum there."], "caution": "The crystal's structure or ground state is in some doubt; see the notes after the results.", "structure": {"cell": {"a": 4.326, "b": 11.751, "c": 5.864}, "sites": [["Mg", "4c", 0, 0.0573, 0.25], ["Mg", "4c", 0, 0.7786, 0.25], ["Si", "8f", 0, 0.4008, 0.0478]], "relaxed_in": "r²SCAN", "starting_structure": "a calculated one from the Alexandria database"}, "values": {"mean_charges_e": {"Mg": 1.57, "Si": -1.57}, "mean_basin_volumes_Å3": {"Mg": 6.8, "Si": 30.5}}, "ground_state": {"method": "r²SCAN", "program": "our DFT code", "energy_above_hull_meV_per_atom": 157, "magnetic_order": "none"}, "notes_on_the_results": {"notes": ["The remaining notes are on the crystal's structure and ground state.", "Another structure of this formula, one built by analogy with a form of SrSi, in space group Pnma, lies 41 meV per atom below the crystal."]}, "run_times": {"this_property": ["Our DFT code, r²SCAN single point with Bader charges (8 atoms, 672 k-points): 13 s on 4 vCPUs (AMD EPYC)."]}}